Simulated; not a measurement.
{"formula": "La7CoCl12", "space_group": "R-3", "property": "Bader charges", "method": {"name": "r²SCAN+rVV10, with Bader's analysis of the density", "program": "our DFT code", "known_error": "In our tests on over 100 crystals, our DFT code's and VASP's mean charges of an element differed by 0.01 e in the median, and by about 0.3 e at most, in perchlorates, where our DFT code's match a calculation with all the electrons."}, "notes": ["Sites are numbered by element in the order of the structure's list, and are given only where an element's atoms differ by 0.05 e or more.", "A Bader charge is not an oxidation state: in a salt it's usually smaller, and in an alloy it also counts how the atoms share the space.", "Our own script averages the atoms' charges, and gives any maximum of the density on a bond between two like atoms of a non-metal or metalloid to those atoms."], "caution": "The crystal's structure or ground state is in some doubt; see the notes after the results.", "structure": {"cell": {"a": 14.703, "c": 10.62}, "sites": [["La", "3a", 0, 0, 0], ["La", "18f", 0.0333, 0.1675, 0.3525], ["Co", "3b", 0, 0, 0.5], ["Cl", "18f", 0.0214, 0.5771, 0.1561], ["Cl", "18f", 0.0361, 0.1656, 0.8356]], "relaxed_in": "r²SCAN+rVV10", "starting_structure": "a calculated one from the Alexandria database"}, "values": {"mean_charges_e": {"La": 1.66, "Co": -2.33, "Cl": -0.77}, "charges_of_unlike_sites_e": {"La1": 2.04, "La2": 1.6}, "mean_basin_volumes_Å3": {"La": 23.9, "Co": 29.8, "Cl": 35.6}}, "ground_state": {"method": "r²SCAN+rVV10", "program": "our DFT code", "energy_above_hull_meV_per_atom": 109, "magnetic_order": "none"}, "notes_on_the_results": {"notes": ["The basins leave out 6% of the cell, where the density is under 0.001 electrons per bohr³.", "The remaining notes are on the crystal's structure and ground state.", "In r²SCAN+rVV10, a gap as narrow as this crystal's is often half the real one, or less."]}, "run_times": {"this_property": ["Our DFT code, r²SCAN+rVV10 single point with Bader charges (20 atoms, 4×4×4 k-mesh): 34 s on 16 vCPUs (Intel Xeon)."]}}